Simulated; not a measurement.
{"formula": "Ba4CaF10", "space_group": "I4/m", "property": "spin–orbit splittings at the band edges", "method": {"name": "r²SCAN with spin–orbit coupling", "program": "dft", "known_error": "In our tests on 11 semiconductors with no atom heavier than tellurium, r²SCAN's split-off energies were typically 5% under the measured ones (in Carrier and Wei, arXiv:cond-mat/0403409), while its gaps are usually too narrow, and its spin splittings have had only one test against measurement (Sakano et al., arXiv:1205.3005)."}, "notes": ["The bands, and so the gap, were made self-consistent with spin–orbit coupling, with no atom moved.", "The crystal has an inversion, which with time reversal keeps every level twofold, so no band's spins are split.", "Coordinates of k are in the reciprocal axes of the conventional cell.", "The remaining notes are on the crystal's structure and ground state.", "The gap of a halide in r²SCAN is typically 25 to 35% too narrow, by our tests."], "values": {"r²SCAN_gap_without_the_coupling_eV": 7.34, "r²SCAN_gap_with_the_coupling_eV": 7.33, "valence_top_at": "near k = (0.08, 0.42, 0)", "conduction_bottom_at": "Γ", "valence_spin_splitting_meV": 0, "valence_spin_splitting_coefficient_α_eV_Å": 0, "conduction_spin_splitting_meV": 0, "conduction_spin_splitting_coefficient_α_eV_Å": 0}, "structure": {"cell": {"a": 9.548, "c": 6.061}, "sites": [["Ba", "8h", 0.2044, 0.3981, 0], ["Ca", "2a", 0, 0, 0], ["F", "4d", 0, 0.5, 0.25], ["F", "16i", 0.0938, 0.1874, 0.2326]], "relaxed_in": "r²SCAN", "starting_structure": "a calculated one from the Alexandria database"}, "ground_state": {"method": "r²SCAN", "program": "dft", "energy_above_hull_meV_per_atom": 31, "magnetic_order": "none"}, "notes_on_the_results": {"notes": ["Without the coupling, neither edge is a threefold level that lies clear of the other bands, so no split-off energy is given."]}, "run_times": {"this_property": ["r²SCAN+SOC single point with band energies (15 atoms, 32 k-points, with a search for the band edges over many further k-points): 14 s on 16 vCPUs (AMD EPYC)."]}}